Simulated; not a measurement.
{"formula": "HfMnRuPt", "space_group": "F-43m", "property": "plasma frequency and Fermi velocity", "method": {"name": "r²SCAN", "program": "The DFT code and BoltzTraP2 26.3.1", "known_error": "In our tests on 28 metals, its plasma frequencies missed the measured ones by 13% in the median and were mostly too high, most of all in the magnets Fe and FeSn, at 1.7 and 2.6 times the measured."}, "notes": ["BoltzTraP2 interpolated the bands from 286 irreducible k-points. The sums over the Fermi surface are at 300 K, without spin–orbit coupling. The plasma frequency is Drude's, unscreened. All electrons are taken to have one mean free path λ, which isn't calculated. Correlations that make electrons heavier are left out.", "These are the figures of the magnetic order that is given, and can change much with that order.", "The remaining notes are on the crystal's structure and ground state.", "r²SCAN can give a metal moments that are too large, or that the real one lacks, and can choose the wrong order."], "structure": {"cell": {"a": 6.347}, "sites": [["Hf", "4a", 0, 0, 0], ["Mn", "4b", 0.5, 0.5, 0.5], ["Ru", "4c", 0.25, 0.25, 0.25], ["Pt", "4d", 0.75, 0.75, 0.75]], "relaxed_in": "r²SCAN", "starting_structure": "a calculated one from the Alexandria database"}, "values": {"plasma_frequency_eV": 2.93, "rms_fermi_velocity_1e5_m_per_s": 4.74, "resistivity_times_mean_free_path_1e-16_ohm_m2": 30.7, "spin_polarisation_of_current_percent": 43}, "ground_state": {"method": "r²SCAN", "program": "dft", "energy_above_hull_meV_per_atom": 83, "magnetic_order": "ferromagnetic"}, "notes_on_the_results": {"notes": ["The mean plasma frequency is 2.48 eV for the majority spin and 1.56 eV for the minority spin, which add in squares. In these sums the two spins have 0.13 and 0.10 states per eV and atom, with root-mean-square velocities of 5.33 and 3.82 × 10⁵ m/s. With one relaxation time, the current's spin polarisation is 43%, in favour of the majority spin."]}, "run_times": {"this_property": ["r²SCAN single point with band energies, 3 runs (4 atoms, 15×15×15 k-mesh, spin-polarised): from 42 s (bands at 56 k-points) to 62 s (bands at 286 k-points) on 4 vCPUs (Intel Xeon), summing to 2.5 min.", "r²SCAN single point with band energies, 2 runs (4 atoms, 15×15×15 k-mesh, bands at 320 k-points, spin-polarised): 25 to 39 s each on 16 vCPUs (Intel Xeon).", "BoltzTraP2, band interpolation and Boltzmann transport, 3 runs (4 atoms, 8 bands): from 12 s (286 irreducible k-points) to 17 s (56 irreducible k-points) on 4 vCPUs (AMD EPYC), summing to 43 s.", "Together these used 30 vCPU-minutes."]}}